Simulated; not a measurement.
{"subject": "A step of wet etching: the Ge–O bond of Ge(OH)₃–OSiH₃, attacked in water by F⁻, with 1 further water molecule", "context": "The cluster is a free molecule that stands for one site of SiGe's oxide, with no lattice to hold it. The etchant is met in ammonium fluoride and buffered HF. Clusters and etchants are crossed systematically, so this needn't be a workable etch, and one step's rate isn't a film's etch rate.", "cluster_smiles": "[OH][Ge:1]([OH])([OH])[O:2][SiH3]", "etchant_smiles": "[F-:3]", "numbered_atoms": "1 is the centre, 2 leaves it, and 3 or an atom like it attacks. Protons on N, O, S and halogens are free to move, so the names are of the starting forms.", "total_charge": -1, "method": {"search": "A learned potential (OrbMol-v2), with a correction for the solvent that we fitted to DFT, searched at random for the complexes, intermediates and saddles, with protons passing directly or by way of the other molecules. It kept only paths on which the named etchant breaks the named bond, though a water may bind the centre too, and which leave the cluster's other bonds whole. So an attack by another of the molecules, on another bond or on a capping group may be faster. Most of that search ran on a quicker network that we taught to copy the potential, which then refined the lowest. All structures are closed shells, so no path by way of radicals, or of the solid's own electrons and holes, was searched.", "structures_and_vibrations": "B3LYP-D4 in PySCF, in a C-PCM continuum of water with SMD's radii (but at least 2 Å for metals), then converged the lowest candidates, followed each saddle downhill to both its ends by relaxations in short steps, and gave the vibrations, by differences of its forces. Its basis is def2-SVP on H to F, and def2-TZVP on heavier atoms without the main groups' f functions, with diffuse functions on N, chalcogens and halogens. Every structure, vibration and energy here is from DFT or beyond. ", "energies": "Final energies are single points by PySCF, in the def2-TZVPD basis with density fitting, in SMD's continuum of water at 25 °C, with SMD18's radii for Br and I and at least 2 Å for each metal. Elements past Kr have def2's scalar-relativistic core potentials, and there is no other relativity, no spin–orbit coupling and no counterpoise correction. The second continuum is C-PCM, with 1.2 times the van der Waals radii (1.32 Å for H, and at least 2.4 Å for metals) and no surface tensions. The values in a vacuum are on the same structures. There most ions with two or more negative charges don't bind their last electrons, which only the basis holds in. CCSD(T) is a composite estimate of its basis limit in a vacuum, with ωB97M-V's solvation energy added: Hartree–Fock in quadruple zeta, MP2's correlation extrapolated from triple and quadruple zeta (both by PySCF), and Psi4's DLPNO-CCSD(T) less its local MP2 in triple zeta, with its normal cut-offs, but for a tight one on pairs and looser ones on triples. The bases are jun-cc-pV(n+d)Z for H, B to F and Al to Cl, cc-pwCVnZ for the d block, and aug-cc-pwCVnZ less its highest diffuse shell for the heavier p block, with core potentials from Cu on. The d block's outer cores and the heavier p block's d shells are correlated, and other cores are frozen. On 14 small reactions of ours, the local approximation was 0.014 eV (0.6% of their mean size) from canonical CCSD(T) on average, and at most 0.04 eV (3%), and bound every complex a little too weakly.", "charges_and_bond_orders": "Charges, Wiberg's bond orders (both in intrinsic atomic orbitals) and frontier levels are ωB97M-V's in SMD. Atoms are numbered by their lines in that point's own structure, and angles are in degrees.", "free_energies": "A free energy adds to each method's energy the zero-point and thermal terms of a rigid rotor and harmonic oscillator, with Grimme's free-rotor entropy for soft modes, at 1 mol/L. Each state is the lowest arrangement that was found for it, with no symmetry number or entropy of conformers, so values are for one bond. Changes of conformer and of hydrogen bonds, the moves of protons away from an intermediate's centre or within the reactants' and products' complexes, and a metal's uptake of water are all taken to be fast.", "barriers_and_rates": "The barrier is the largest rise in free energy along the path, from the separate reactants, their complex, or any intermediate that is reached before that rise's top. B3LYP-D4, with estimated thermal terms, judges which minima off the path are so reached. But where such a minimum seemed deep enough to raise the barrier, and its way in lay within about 30 kJ/mol of that top, ωB97M-V at 25 °C settles it for all methods. Every method's barrier is along the path that is lowest by ωB97M-V, which needn't be its own lowest. Rates are Eyring's, with no tunnelling or recrossing. The continuum is that of pure water at 25 °C at every temperature, which is a rough stand-in for a hot or concentrated bath, and its own entropy is counted in the energy. Bringing molecules together costs a gas's entropy here, so a barrier from the separate reactants probably grows too fast with temperature, by roughly 15 kJ/mol in 100 K, and these rates give no reliable activation energy."}, "known_errors": "These calculations missed their check against measurements, in every method. On 31 measured rates of molecules in water, ωB97M-V's barriers are 13 kJ/mol (17%) off on average, which is over a hundredfold in rate. It orders 49 of 53 clearly different pairs of molecules' rates rightly, but its differences are about as far off as the measured ones are large. Against 19 etch rates of Si, Ge and their compounds, each taken as one site's barrier, it's 27 kJ/mol (30%) off, and orders only 16 of 21 clear pairs rightly, so it doesn't predict selectivities. Its 22 activation energies are 30 kJ/mol (51%) too low on average. No molecule tested an oxidation, fluoride's attack on Si, or any bond of Si or Ge but Si–O, and nothing tested HfO₂, ZrO₂, a low-k film or any III–V compound but AlN. The continuum alone hydrates a small ion too weakly, so with few waters the separate reactants lie too high, by tens of kJ/mol where there are none, and the levels above them are too low. The barrier can still be much higher, with so little water to carry a proton or hydrate the group that leaves. In our own tests, three new searches in place of the one, with an earlier and less thorough way of following them up, moved 102 barriers by 4 kJ/mol (6%) on average, 13 of them by over 10, and by at most 26. Converging and vibrating the structures again in a triple-zeta basis on every atom moved 21 smaller cases' barriers by 1.2 kJ/mol (1.4%) on average, and by at most 4. The forces leave out the grid's response. Adding it, on a finer grid, moved 34 structures' free energies by 0.3 kJ/mol on average (0.4% of a typical barrier), and by at most 3.", "separate_reactants": {"about": "The zero of every level is the cluster alone at 1 mol/L, and the etchant together with its waters at 1 mol/L, each in the continuum.", "cluster": {"centre": "Ge2", "centre's_charge": 1.8, "centre's_neighbours": [{"atoms": "Ge2–O5", "group": "O(Si), which leaves", "length_ang": 1.762, "bond_order": 0.74, "charge": -0.98, "hydrogen_bonds_accepted": 0}, {"atoms": "Ge2–O1", "group": "OH", "length_ang": 1.772, "bond_order": 0.78, "charge": -0.86, "hydrogen_bonds_accepted": 0, "angle_from_the_leaving_atom": 102}, {"atoms": "Ge2–O3", "group": "OH", "length_ang": 1.771, "bond_order": 0.78, "charge": -0.87, "hydrogen_bonds_accepted": 0, "angle_from_the_leaving_atom": 113}, {"atoms": "Ge2–O4", "group": "OH", "length_ang": 1.771, "bond_order": 0.78, "charge": -0.87, "hydrogen_bonds_accepted": 0, "angle_from_the_leaving_atom": 112}], "highest_filled_eV": -11.138, "lowest_empty_eV": 0.47, "imaginary_modes_counted_as_real_per_cm": ["2i"]}, "etchant_with_its_waters": {"molecules": "F⁻ + H₂O", "highest_filled_eV": -10.599}}, "mechanism": "associative: the centre takes a new group, and the bond breaks afterwards", "lowest_path_found": [{"point": "the reactants' complex", "molecules": "GeSiH₆O₄ + F⁻ + H₂O", "free_energy_at_25_C_kJ_per_mol": {"ωB97M-V": -11.4, "PBE0-D3(BJ)": -16.1, "r²SCAN-D4": -21.3, "LC-ωPBE-D3(BJ)": -8.4, "CCSD(T)": -11.8, "ωB97M-V in C-PCM": -16.6}, "energy_without_thermal_terms_by_ωB97M-V_kJ_per_mol": -64.1, "centre": "Ge2", "centre's_charge": 1.77, "centre's_neighbours": [{"atoms": "Ge2–O5", "group": "O(Si), which leaves", "length_ang": 1.778, "bond_order": 0.7, "charge": -0.99, "hydrogen_bonds_accepted": 0}, {"atoms": "Ge2–O1", "group": "OH", "length_ang": 1.772, "bond_order": 0.78, "charge": -0.91, "hydrogen_bonds_accepted": 0, "angle_from_the_leaving_atom": 110}, {"atoms": "Ge2–O3", "group": "OH", "length_ang": 1.758, "bond_order": 0.82, "charge": -0.93, "hydrogen_bonds_accepted": 0, "angle_from_the_leaving_atom": 111}, {"atoms": "Ge2–O4", "group": "OH", "length_ang": 1.773, "bond_order": 0.78, "charge": -0.87, "hydrogen_bonds_accepted": 0, "angle_from_the_leaving_atom": 102}]}, {"point": "saddle 1", "what": "Between the two ends of its descents, Ge2–F7 forms.", "unstable_mode_per_cm": "97i", "that_mode_mostly_changes": ["Ge2–F7"], "free_energy_at_25_C_kJ_per_mol": {"ωB97M-V": -5.8, "PBE0-D3(BJ)": -3.1, "r²SCAN-D4": -13.8, "LC-ωPBE-D3(BJ)": 2.7, "CCSD(T)": -2.1, "ωB97M-V in C-PCM": -15.5}, "energy_without_thermal_terms_by_ωB97M-V_kJ_per_mol": -63.8, "centre": "Ge2", "centre's_charge": 1.76, "centre's_neighbours": [{"atoms": "Ge2–O5", "group": "O(Si), which leaves", "length_ang": 1.779, "bond_order": 0.71, "charge": -0.99, "hydrogen_bonds_accepted": 0}, {"atoms": "Ge2–O1", "group": "OH", "length_ang": 1.774, "bond_order": 0.78, "charge": -0.89, "hydrogen_bonds_accepted": 0, "angle_from_the_leaving_atom": 102}, {"atoms": "Ge2–O3", "group": "OH", "length_ang": 1.782, "bond_order": 0.76, "charge": -0.89, "hydrogen_bonds_accepted": 0, "angle_from_the_leaving_atom": 103}, {"atoms": "Ge2–O4", "group": "OH", "length_ang": 1.782, "bond_order": 0.76, "charge": -0.89, "hydrogen_bonds_accepted": 0, "angle_from_the_leaving_atom": 103}, {"atoms": "Ge2–F7", "group": "F", "length_ang": 2.583, "bond_order": 0.11, "charge": -0.74, "hydrogen_bonds_accepted": 1, "angle_from_the_leaving_atom": 169}]}, {"point": "intermediate 1", "what": "an adduct", "molecules": "GeSiH₆O₄F⁻ + H₂O", "free_energy_at_25_C_kJ_per_mol": {"ωB97M-V": -38.9, "PBE0-D3(BJ)": -30.8, "r²SCAN-D4": -44.6, "LC-ωPBE-D3(BJ)": -28.6, "CCSD(T)": -30.3, "ωB97M-V in C-PCM": -42.9}, "energy_without_thermal_terms_by_ωB97M-V_kJ_per_mol": -93.7, "centre": "Ge2", "centre's_charge": 1.75, "centre's_neighbours": [{"atoms": "Ge2–O5", "group": "O(Si), which leaves", "length_ang": 1.881, "bond_order": 0.54, "charge": -1.0, "hydrogen_bonds_accepted": 1}, {"atoms": "Ge2–O1", "group": "OH", "length_ang": 1.807, "bond_order": 0.71, "charge": -0.89, "hydrogen_bonds_accepted": 0, "angle_from_the_leaving_atom": 93}, {"atoms": "Ge2–O3", "group": "OH", "length_ang": 1.807, "bond_order": 0.71, "charge": -0.9, "hydrogen_bonds_accepted": 0, "angle_from_the_leaving_atom": 90}, {"atoms": "Ge2–O4", "group": "OH", "length_ang": 1.808, "bond_order": 0.71, "charge": -0.89, "hydrogen_bonds_accepted": 0, "angle_from_the_leaving_atom": 91}, {"atoms": "Ge2–F7", "group": "F", "length_ang": 1.883, "bond_order": 0.47, "charge": -0.66, "hydrogen_bonds_accepted": 0, "angle_from_the_leaving_atom": 179}]}, {"point": "saddle 2", "what": "Between the two ends of its descents, Ge2–O5 breaks.", "unstable_mode_per_cm": "77i", "that_mode_mostly_changes": ["Ge2–O5"], "free_energy_at_25_C_kJ_per_mol": {"ωB97M-V": 22.2, "PBE0-D3(BJ)": 19.9, "r²SCAN-D4": 8.4, "LC-ωPBE-D3(BJ)": 32.5, "CCSD(T)": 22.1, "ωB97M-V in C-PCM": 11.1}, "energy_without_thermal_terms_by_ωB97M-V_kJ_per_mol": -33.5, "centre": "Ge2", "centre's_charge": 1.82, "centre's_neighbours": [{"atoms": "Ge2–O5", "group": "O(Si), which leaves", "length_ang": 2.747, "bond_order": 0.08, "charge": -1.08, "hydrogen_bonds_accepted": 3}, {"atoms": "Ge2–O1", "group": "OH", "length_ang": 1.773, "bond_order": 0.77, "charge": -0.88, "hydrogen_bonds_accepted": 0, "angle_from_the_leaving_atom": 70}, {"atoms": "Ge2–O3", "group": "OH", "length_ang": 1.763, "bond_order": 0.8, "charge": -0.89, "hydrogen_bonds_accepted": 0, "angle_from_the_leaving_atom": 93}, {"atoms": "Ge2–O4", "group": "OH", "length_ang": 1.773, "bond_order": 0.77, "charge": -0.88, "hydrogen_bonds_accepted": 0, "angle_from_the_leaving_atom": 70}, {"atoms": "Ge2–F7", "group": "F", "length_ang": 1.764, "bond_order": 0.62, "charge": -0.58, "hydrogen_bonds_accepted": 0, "angle_from_the_leaving_atom": 166}]}, {"point": "the products' complex", "molecules": "GeH₄O₄F⁻ + SiH₄O", "free_energy_at_25_C_kJ_per_mol": {"ωB97M-V": -24.9, "PBE0-D3(BJ)": -18.8, "r²SCAN-D4": -33.0, "LC-ωPBE-D3(BJ)": -15.0, "CCSD(T)": -14.9, "ωB97M-V in C-PCM": -29.6}, "energy_without_thermal_terms_by_ωB97M-V_kJ_per_mol": -81.1, "centre": "Ge2", "centre's_charge": 1.75, "centre's_neighbours": [{"atoms": "Ge2–O5", "group": "OH(Si), which leaves", "length_ang": 3.833, "bond_order": 0, "charge": -0.95, "hydrogen_bonds_accepted": 0}, {"atoms": "Ge2–O1", "group": "OH", "length_ang": 1.811, "bond_order": 0.7, "charge": -0.9, "hydrogen_bonds_accepted": 0}, {"atoms": "Ge2–O3", "group": "OH", "length_ang": 1.811, "bond_order": 0.71, "charge": -0.9, "hydrogen_bonds_accepted": 0}, {"atoms": "Ge2–O4", "group": "OH", "length_ang": 1.807, "bond_order": 0.71, "charge": -0.9, "hydrogen_bonds_accepted": 0}, {"atoms": "Ge2–F7", "group": "F", "length_ang": 1.905, "bond_order": 0.45, "charge": -0.67, "hydrogen_bonds_accepted": 0}, {"atoms": "Ge2–O8", "group": "OH", "length_ang": 1.871, "bond_order": 0.58, "charge": -0.87, "hydrogen_bonds_accepted": 1}]}], "barrier": {"at_25_C_kJ_per_mol": {"ωB97M-V": 61.1, "PBE0-D3(BJ)": 50.7, "r²SCAN-D4": 53.1, "LC-ωPBE-D3(BJ)": 61.2, "CCSD(T)": 52.5, "ωB97M-V in C-PCM": 54.0}, "range_over_the_methods_kJ_per_mol": 10.5, "that_range_as_percent_of_ωB97M-V's_barrier": 17, "by_ωB97M-V_it_runs": "from intermediate 1 to saddle 2", "its_parts_by_ωB97M-V_kJ_per_mol": {"energy_in_a_vacuum": 24.8, "the_continuum": 35.4, "zero_point_energy": -1.3, "thermal_enthalpy": -3.7, "minus_T_times_entropy": 5.9}, "the_same_rise_by_the_structures'_B3LYP-D4_kJ_per_mol": 55.1}, "rates": [{"celsius": 25, "barrier_by_ωB97M-V_kJ_per_mol": 61.1, "log10_of_the_rate_per_second_with_1_mol_per_L_of_etchant": {"ωB97M-V": 2.1, "PBE0-D3(BJ)": 3.9, "r²SCAN-D4": 3.5, "LC-ωPBE-D3(BJ)": 2.1, "CCSD(T)": 3.6, "ωB97M-V in C-PCM": 3.3}, "log10_of_the_dilute_rate_constant_from_the_separate_reactants_by_ωB97M-V_L_per_mol_s": 8.9}, {"celsius": 80, "barrier_by_ωB97M-V_kJ_per_mol": 62.3, "log10_of_the_rate_per_second_with_1_mol_per_L_of_etchant": {"ωB97M-V": 3.6, "PBE0-D3(BJ)": 5.2, "r²SCAN-D4": 4.8, "LC-ωPBE-D3(BJ)": 3.6, "CCSD(T)": 4.9, "ωB97M-V in C-PCM": 4.7}}], "net_reaction": {"about": "That bond's reaction with the neutral reagent, between separate molecules in the continuum with no explicit water, each at 1 mol/L but for water, which is pure. Against eight measured equilibria, ωB97M-V's net reactions are 28 kJ/mol (109%) too favourable for the four in which HF replaces a borate's OH, and 6 (47%) off on average for the rest. Against the NBS tables (Wagman et al., J. Phys. Chem. Ref. Data 11, Suppl. 2, 1982), ωB97M-V in SMD hydrates a lone HF 14 kJ/mol (43%) too weakly, and a water 4 kJ/mol (16%) too strongly, which by itself makes the side with HF too high.", "smiles": "F + [OH][Ge]([OH])([OH])[O][SiH3] >> O[SiH3] + [OH][Ge]([OH])([OH])[F]", "free_energy_at_25_C_kJ_per_mol": {"ωB97M-V": -21.6, "PBE0-D3(BJ)": -20.3, "r²SCAN-D4": -24.2, "LC-ωPBE-D3(BJ)": -19.8, "CCSD(T)": -17.1, "ωB97M-V in C-PCM": -17.2}, "energy_without_thermal_terms_by_ωB97M-V_kJ_per_mol": -16.5}, "starts_in_the_search": 10884, "series": ["Ge–OSiH₃, with OH or F on the centre, in which what changes is the number of F groups on the centre", "Ge(OH)₃–OSiH₃ with each etchant"], "structures_ang": {"the separate cluster": ["O 1.865 -1.162 -1.121", "Ge 0.266 -0.451 -0.840", "O -0.191 0.815 -1.991", "O -1.086 -1.580 -1.021", "O 0.420 0.152 0.808", "Si -0.483 0.978 1.921", "H 1.944 -1.561 -2.004", "H 0.478 1.516 -2.065", "H -0.996 -2.368 -0.460", "H -0.630 2.396 1.510", "H 0.240 0.899 3.210", "H -1.827 0.366 2.054"], "the reactants' complex": ["O 0.840 1.824 0.224", "Ge 0.387 0.780 -1.134", "O 1.407 -0.642 -1.310", "O 0.381 1.737 -2.626", "O -1.324 0.317 -0.986", "Si -2.212 -0.758 -0.107", "F 1.789 -1.760 0.879", "O 1.021 0.169 2.346", "H 0.912 1.281 1.060", "H 1.576 -1.118 -0.411", "H 1.262 2.075 -2.854", "H -1.785 -2.151 -0.392", "H -2.059 -0.500 1.348", "H -3.630 -0.582 -0.497", "H 0.122 -0.034 2.646", "H 1.312 -0.638 1.813"], "saddle 1": ["O 0.833 0.752 -0.021", "Ge -0.454 -0.469 -0.041", "O -1.217 -0.756 -1.625", "O -1.576 -0.418 1.342", "O 0.444 -1.979 0.237", "Si 2.021 -2.414 0.418", "F -2.146 1.437 -0.462", "O -0.338 3.199 -0.444", "H 0.502 1.678 -0.148", "H -1.830 0.000 -1.728", "H -2.173 0.328 1.127", "H 2.829 -2.003 -0.759", "H 2.060 -3.890 0.548", "H 2.606 -1.798 1.636", "H -0.407 3.728 0.365", "H -1.153 2.605 -0.448"], "intermediate 1": ["O -0.297 0.171 2.144", "Ge 0.500 0.864 0.678", "O -0.400 2.075 -0.318", "O 2.209 0.429 0.279", "O -0.139 -0.517 -0.428", "Si 0.618 -1.663 -1.316", "F 1.131 2.259 1.774", "O -2.880 -0.583 -0.313", "H -0.770 -0.637 1.889", "H -0.262 2.958 0.060", "H 2.814 1.027 0.746", "H 1.464 -1.079 -2.390", "H -0.432 -2.498 -1.958", "H 1.471 -2.553 -0.485", "H -3.132 0.297 0.002", "H -1.894 -0.549 -0.364"], "saddle 2": ["O -0.157 -0.912 -2.020", "Ge 1.425 -0.443 -1.371", "O 2.089 -1.528 -0.150", "O 1.633 1.286 -1.041", "O -0.561 0.436 0.312", "Si -1.867 1.341 0.573", "F 2.512 -0.720 -2.732", "O 0.462 -1.253 1.988", "H -0.769 -0.567 -1.329", "H 1.541 -1.514 0.685", "H 0.885 1.459 -0.421", "H -2.540 1.025 1.873", "H -2.912 1.169 -0.486", "H -1.562 2.807 0.610", "H -0.037 -0.583 1.413", "H -0.143 -2.002 2.097"], "the products' complex": ["O 1.383 -0.146 -0.928", "Ge 1.147 0.606 0.702", "O 2.445 0.400 1.947", "O -0.315 1.614 1.039", "O -2.074 -1.391 0.128", "Si -2.251 -0.984 -1.457", "F 2.037 2.169 0.075", "O 0.204 -0.880 1.335", "H 1.875 0.468 -1.496", "H 3.116 1.090 1.826", "H -0.134 2.530 0.778", "H -1.322 -1.744 -2.335", "H -3.647 -1.320 -1.829", "H -2.022 0.467 -1.689", "H -1.196 -1.201 0.581", "H 0.755 -1.676 1.324"]}, "run_times": ["search by a learned potential (OrbMol-v2) plus a model of solvation, 2 runs (12 to 16 atoms): 72 to 1,358 s each on 16 vCPUs (AMD EPYC, Intel Xeon).", "convergence of saddles, with the descents to their ends, by B3LYP-D4 in C-PCM water, in PySCF, 2 runs (16 atoms): 346 to 362 s each on 8 vCPUs (AMD EPYC, Intel Xeon).", "relaxation of the lowest candidates by B3LYP-D4 in C-PCM water, in PySCF, 3 runs (16 atoms): 195 to 237 s each on 8 vCPUs (AMD EPYC, Intel Xeon).", "vibrations by B3LYP-D4 in C-PCM water, in PySCF, 5 runs (16 atoms): 165 to 240 s each on 16 vCPUs (AMD EPYC, Intel Xeon).", "relaxation of the lowest candidates by B3LYP-D4 in C-PCM water, in PySCF, 5 runs (2 to 12 atoms): 12 to 307 s each on 4 vCPUs (AMD EPYC, Intel Xeon).", "vibrations by B3LYP-D4 in C-PCM water, in PySCF, 5 runs (2 to 12 atoms): 7 to 275 s each on 4 vCPUs (AMD EPYC).", "search by a learned potential (OrbMol-v2) plus a model of solvation, 4 runs (2 to 8 atoms): 11 to 182 s each on 4 vCPUs (AMD EPYC).", "def2-TZVPD single points in PySCF, in four functionals in SMD water, and in ωB97M-V also in C-PCM and a vacuum, 10 runs (2 to 16 atoms): 11 to 493 s each on 4 vCPUs (AMD EPYC, Intel Xeon)."]}